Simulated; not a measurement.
{"formula": "MgBr2", "space_group": "P-3m1", "property": "lattice thermal conductivity", "of": {"temperature_K": 300}, "method": {"name": "the phonons' Boltzmann equation with three-phonon, four-phonon and isotope scattering, and wave-like tunnelling between branches, on forces from r²SCAN+rVV10", "program": "The DFT code, phono3py 4.13 and FourPhonon 1.3, with our own scripts for the force constants", "known_error": "In our test of r²SCAN+rVV10 near 300 K on 14 crystals of layers or chains, and none of molecules, it was typically a factor of 1.4 from the measured value, and mostly too high."}, "notes": ["The conductivity is a mean over directions, for the perfect lattice as it is at 0 K, whether or not that survives to this temperature.", "The force constants were fitted to the forces in 96 randomly displaced supercells, with Born charges found by perturbation theory with r²SCAN.", "Across weak bonds the value is the least sure: in three layered crystals, other random supercells moved it by 11 to 24%, and the ratio of the best direction to the worst by up to 37%.", "The strongest bonds set the cubic forces' share, which says little of a loosely held atom.", "The carriers' medians are weighted by the heat that each mode carries, and that of the free path needn't be the product of the other two. These medians follow whichever modes still carry the heat, so more scattering can raise them.", "The carriers' speed along a direction is only its part that way, and the figures that name no direction are of the mean.", "Branches are counted from the lowest at each wavevector.", "The phonons' mesh has 5,733 wavevectors, and a listed mode's share of the heat is that of all its equivalent wavevectors together. The modes nearest Γ also stand for the longer waves that the mesh misses, so their shares, and those of the lowest frequencies, depend on the mesh.", "Tunnelling between branches is in the conductivity, and is left out of the shares of the heat and of the medians.", "The grains' walls are taken to scatter every phonon. The values by axis within one grain include tunnelling.", "Wavevectors q are in the reciprocal axes of the conventional cell.", "The remaining notes are on the crystal's structure and ground state.", "The gap of a halide in r²SCAN+rVV10 is typically 25 to 35% too narrow, by our tests."], "caution": "Some of these results are doubtful; see the notes after them.", "structure": {"cell": {"a": 3.828, "c": 6.262}, "sites": [["Mg", "1a", 0, 0, 0], ["Br", "2d", "1/3", "2/3", 0.2395]], "relaxed_in": "r²SCAN+rVV10", "starting_structure": "a calculated one from the Materials Project"}, "values": {"conductivity_W_per_m_K": 4.5, "conductivity_by_axis_W_per_m_K": {"a": 6.2, "b": 6.2, "c": 0.97}, "isotopically_pure_conductivity_W_per_m_K": 4.5, "conductivity_in_100_nm_grains_W_per_m_K": 3.5, "conductivity_by_axis_within_one_100_nm_grain_W_per_m_K": {"a": 4.9, "b": 4.9, "c": 0.63}, "frequency_below_which_heat_is_carried_in_100_nm_grains_cm-1": {"50%": 64, "90%": 119}, "percent_of_heat_by_the_lowest_three_branches_in_100_nm_grains": 84, "lattice_thermal_diffusivity_mm2_per_s": 3.0, "isochoric_heat_capacity_MJ_per_m3_K": 1.48, "heat_carriers": {"median_free_path_nm": 17, "median_speed_km_per_s": 2.1, "median_lifetime_ps": 8.2, "percent_of_heat_capacity_that_carries_half_the_heat": 5.2}, "heat_carriers_along_the_best_direction": {"median_speed_km_per_s": 1.8, "median_lifetime_ps": 7.9, "percent_of_heat_capacity_that_carries_half_the_heat": 3.6}, "heat_carriers_along_the_worst_direction": {"median_speed_km_per_s": 1.4, "median_lifetime_ps": 21, "percent_of_heat_capacity_that_carries_half_the_heat": 0.25}, "frequency_below_which_heat_is_carried_cm-1": {"50%": 58, "90%": 115}, "percent_of_heat_by_frequency_cm-1": {"0 to 20": 13, "20 to 40": 20, "40 to 60": 20, "60 to 80": 22, "80 to 100": 10, "100 to 120": 7, "120 to 140": 3, "over 140": 5}, "percent_of_heat_by_branch": {"1": 29, "2": 28, "3": 30, "4": 5, "5": 4, "6": 0, "7 to 9": 5}, "modes_that_carry_the_most_heat": [{"branch": 3, "at": "q = (1/21, 0, 0)", "equivalent_wavevectors": 6, "frequency_cm-1": 19, "speed_km_per_s": 4.0, "lifetime_ps": 64, "percent_of_heat": 2.6}, {"branch": 3, "at": "q = (1/21, 0, 1/13)", "equivalent_wavevectors": 6, "frequency_cm-1": 20, "speed_km_per_s": 3.8, "lifetime_ps": 66, "percent_of_heat": 2.0}, {"branch": 2, "at": "q = (1/21, 0, 0)", "equivalent_wavevectors": 6, "frequency_cm-1": 12, "speed_km_per_s": 2.5, "lifetime_ps": 90, "percent_of_heat": 1.4}, {"branch": 3, "at": "q = (0, 1/21, 1/13)", "equivalent_wavevectors": 6, "frequency_cm-1": 21, "speed_km_per_s": 3.8, "lifetime_ps": 37, "percent_of_heat": 1.1}, {"branch": 2, "at": "q = (0, 1/21, 1/13)", "equivalent_wavevectors": 6, "frequency_cm-1": 12, "speed_km_per_s": 2.2, "lifetime_ps": 100, "percent_of_heat": 1.1}, {"branch": 3, "at": "q = (0, 0, 1/13)", "equivalent_wavevectors": 2, "frequency_cm-1": 10, "speed_km_per_s": 2.5, "lifetime_ps": 220, "percent_of_heat": 1.1}, {"branch": 3, "at": "q = (1/21, 1/21, 1/13)", "equivalent_wavevectors": 12, "frequency_cm-1": 34, "speed_km_per_s": 3.8, "lifetime_ps": 15, "percent_of_heat": 0.8}, {"branch": 1, "at": "q = (0, 1/21, 1/13)", "equivalent_wavevectors": 6, "frequency_cm-1": 11, "speed_km_per_s": 1.9, "lifetime_ps": 82, "percent_of_heat": 0.6}], "heat_capacity_weighted_anharmonic_linewidth_percent_of_frequency": 4.2, "cubic_forces_at_classical_thermal_displacements_percent_of_harmonic": 21, "four_phonon_percent_of_heat_carrying_phonons_scattering": 9, "tunnelling_percent_of_conductivity": 2}, "ground_state": {"method": "r²SCAN+rVV10", "program": "dft", "energy_above_hull_meV_per_atom": 0, "magnetic_order": "none"}, "notes_on_the_results": {"notes": ["The conductivity would be 11% higher without four-phonon scattering, and 8% lower in the relaxation-time approximation.", "Our own correction for the longest sound waves, which phono3py's mesh samples poorly, gives 5% of the conductivity.", "By the fitted force constants, the lowest optical mode at Γ is 97 cm⁻¹, moving the atoms mostly perpendicular to c, with 100% of its kinetic energy on Br; and the lowest mode of the waves that double the cell, at A, is 22 cm⁻¹, moving the atoms mostly perpendicular to c, with 86% of its kinetic energy on Br and 14% on Mg. Under 40 cm⁻¹ the fit can be off by tens of cm⁻¹, and can hide a weak instability. A mode can be low because its atoms are heavy, so these shares needn't show which atom is held most loosely.", "At 300 K its phonons are strongly damped. Heat then also shifts their frequencies, which is left out, and can change the value by a third or more.", "A separate calculation of its harmonic spectrum, by frozen waves, found no imaginary mode at its own wavevectors."]}, "run_times": {"this_property": ["Drawing of randomly displaced supercells: 1 s on 4 vCPUs (AMD EPYC).", "r²SCAN+rVV10 single point, 86 runs: from 6 s (18 atoms, 2×2×2 k-mesh) to 17 s (27 atoms, 2×2×2 k-mesh) on 4 vCPUs, summing to 16 min.", "r²SCAN+rVV10 single point, 14 runs: from 5 s (30 atoms, 2×2×2 k-mesh) to 10 s (27 atoms, 20 k-points) on 16 vCPUs (AMD EPYC), summing to 99 s.", "r²SCAN DFPT permittivity and Born charges with their ground state (3 atoms, 144 k-points, further k-points of its own for the field's response): 11 s on 4 vCPUs (AMD EPYC).", "phono3py and FourPhonon, phonon Boltzmann transport with three-phonon scattering and randomly sampled four-phonon processes, after a fit of force constants to given forces (3 atoms, 5,733 three-phonon q-points): 10 min on 16 vCPUs (AMD EPYC).", "Together these used 4.2 vCPU-hours."]}}